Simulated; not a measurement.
{"formula": "TcO3", "space_group": "Pm-3m", "property": "relaxed structure and formation energy", "method": {"name": "r²SCAN", "program": "dft", "known_error": "On oxides and halides in our tests, it missed measured formation enthalpies by 0.07 eV per atom and volumes by 1% on average. Its competing phases and elements may have used any of our builds. Put on one zero, their energies agreed within 0.13 meV per atom in nine of ten, but about one magnetic run in fifty ended in another state."}, "notes": ["A learned potential took the relaxation's first steps, and DFT finished it. No distortion of lower symmetry was looked for, except any that an order of spins or orbitals brings, so the crystal may be unstable against one.", "The hull is built from a list of measured and predicted phases of these elements, in the same method. Most of those were relaxed by a learned potential and then loosely by DFT, which in a few left the potential's cell as it was.", "In our tests the cohesive energies of 22 transition metals missed by 0.4 eV per atom on average, and a compound carries its elements' errors in proportion.", "The density takes Tc's mass number as 98.", "The states at the Fermi level are averaged over about 0.1 eV.", "The formation energy is relative to hcp Tc and O₂ molecules.", "Our list of phases has no other structure of this formula, so none was compared.", "Technetium has no stable isotope, so this crystal is radioactive."], "structure": {"cell": {"a": 3.732}, "sites": [["Tc", "1a", 0, 0, 0], ["O", "3d", 0.5, 0, 0]], "relaxed_in": "r²SCAN", "before_relaxation": {"source": "a calculated one from the Alexandria database", "space_group": "Pm-3m", "cell": {"a": 3.784}, "sites": [["Tc", "1a", 0, 0, 0], ["O", "3d", 0.5, 0, 0]]}}, "values": {"formation_energy_eV_per_atom": -1.447, "energy_above_hull_meV_per_atom": 14, "cohesive_energy_eV_per_atom": 5.14, "band_gap_eV": 0.0, "states_at_fermi_level_per_eV_per_atom": 0.24, "unenhanced_sommerfeld_coefficient_mJ_per_K2_per_mol_of_atoms": 0.56, "density_g_per_cm3": 4.66, "volume_Å3_per_atom": 12.99, "magnetic_order": "none", "list_of_orders": [{"order": "parallel spins", "energy_meV_per_magnetic_atom": -7.6}, {"order": "no moments", "energy_meV_per_magnetic_atom": 0}], "dimensions_of_bonding": 3, "is_polar": false, "nearest_neighbours_Å": {"Tc–O": 1.87}, "neighbours": {"Tc": "6 O at 1.87 Å [TcO₆ octahedron]", "O": "2 Tc at 1.87 Å (180° apart)"}, "shortest_distances_of_other_pairs_Å": {"Tc–Tc": 3.73}, "lowest_mixture_of_other_formulas": [{"formula": "Tc17O47", "space_group": "P2/m", "share_of_atoms": 0.64, "formation_energy_eV_per_atom": -1.507, "structure_is_by_analogy": true}, {"formula": "Tc2O7", "space_group": "Pbca", "share_of_atoms": 0.36, "formation_energy_eV_per_atom": -1.381, "structure_is_from": "the Materials Project"}], "energy_above_that_mixture_meV_per_atom": 14}, "notes_on_the_results": {"notes": ["Through its 6 O, Tc shares corners with 6 Tc (Tc–O–Tc 180°).", "The relaxed crystal is itself among the listed phases, one built by analogy with a form of ReO₃.", "This is the lowest state found from five collinear starts. The list's distances and energies, per Tc, are from rougher runs with fewer k-points, on the structure relaxed from parallel spins. With the two compared states relaxed and with the full k-points, none of them keeps its moments."]}, "run_times": {"relaxation_and_ground_state": ["The learned potential PET-MAD, first guess at the structure, which DFT may not use (4 atoms): 16 s on 4 vCPUs (AMD EPYC).", "r²SCAN single point, 8 runs: from 5 s (4 atoms, 432 k-points, light settings) to 11 s (8 atoms, 216 k-points, spin-polarised, light settings) on 4 vCPUs (Intel Xeon), summing to 66 s.", "r²SCAN relaxation, 2 runs (4 atoms): 8 s (686 k-points, 2 steps) and 21 s (4,394 k-points, 5 steps) on 4 vCPUs (Intel Xeon).", "r²SCAN relaxation, 2 runs (4 atoms, 4,394 k-points, spin-polarised): 8 s (4 steps) and 10 s (5 steps) on 16 vCPUs (Intel Xeon).", "r²SCAN single point with band energies (4 atoms, 864 k-points, bands at 146 k-points): 20 s on 4 vCPUs (Intel Xeon).", "Together these used 14 vCPU-minutes."]}}